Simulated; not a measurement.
{"formula": "TlGdS2", "space_group": "R-3m", "property": "lattice thermal conductivity", "of": {"temperature_K": 300}, "method": {"name": "the phonons' Boltzmann equation with three-phonon, four-phonon and isotope scattering but none by spins, and wave-like tunnelling between branches, on forces from r²SCAN+rVV10", "program": "The DFT code, phono3py 4.13 and FourPhonon 1.3, with our own scripts for the force constants", "known_error": "In our test of r²SCAN near 300 K on 44 crystals that are bonded in three dimensions, it lay typically 13% above single crystals' measured values and 50% above polycrystals', and one in ten was off by a factor of 2. None of those was a metal or a magnet, or held hydrogen."}, "notes": ["The crystal is taken as perfectly ordered, and any mixing of its elements on one kind of site, as in a solid solution, would usually lower the conductivity, and greatly if their masses differ widely.", "The conductivity is a mean over directions, for the perfect lattice as it is at 0 K, whether or not that survives to this temperature.", "The force constants were fitted to the forces in 78 randomly displaced supercells, with Born charges found by perturbation theory with PBEsol, on the crystal as relaxed in that.", "The strongest bonds set the cubic forces' share, which says little of a loosely held atom.", "The carriers' medians are weighted by the heat that each mode carries, and that of the free path needn't be the product of the other two. These medians follow whichever modes still carry the heat, so more scattering can raise them.", "Branches are counted from the lowest at each wavevector.", "The phonons' mesh has 3,969 wavevectors, and a listed mode's share of the heat is that of all its equivalent wavevectors together. The modes nearest Γ also stand for the longer waves that the mesh misses, so their shares, and those of the lowest frequencies, depend on the mesh. The four-phonon rates are sampled at random, so the lifetime and share of a mode that is scattered mostly that way can be far off.", "Tunnelling between branches is in the conductivity, and is left out of the shares of the heat and of the medians.", "The heat capacity and the diffusivity too are the vibrations' alone.", "Wavevectors q are in the reciprocal axes of the conventional cell.", "The vibrations are calculated without spin–orbit coupling, which can shift them with such heavy atoms.", "The remaining notes are on the crystal's structure and ground state.", "The gap in r²SCAN+rVV10 is typically 20 to 30% too narrow, by our tests.", "With spin–orbit coupling a gap in r²SCAN+rVV10 is usually too narrow, so it needn't be nearer the real one than the gap without.", "r²SCAN+rVV10 can choose the wrong magnetic order, or give one to a crystal that really has none."], "caution": "The crystal's structure or ground state is in some doubt; see the notes after the results.", "structure": {"cell": {"a": 4.039, "c": 22.327}, "sites": [["Tl", "3a", 0, 0, 0], ["Gd", "3b", 0, 0, 0.5], ["S", "6c", 0, 0, 0.2339]], "relaxed_in": "r²SCAN+rVV10", "starting_structure": "a calculated one from the Materials Project"}, "values": {"conductivity_W_per_m_K": 2.1, "conductivity_by_axis_W_per_m_K": {"a": 2.5, "b": 2.5, "c": 1.5}, "isotopically_pure_conductivity_W_per_m_K": 2.1, "conductivity_in_100_nm_grains_W_per_m_K": 1.7, "conductivity_by_axis_within_one_100_nm_grain_W_per_m_K": {"a": 2.0, "b": 2.0, "c": 0.95}, "frequency_below_which_heat_is_carried_in_100_nm_grains_cm-1": {"50%": 80, "90%": 186}, "percent_of_heat_by_the_lowest_three_branches_in_100_nm_grains": 32, "lattice_thermal_diffusivity_mm2_per_s": 1.4, "isochoric_heat_capacity_MJ_per_m3_K": 1.5, "heat_carriers": {"median_free_path_nm": 12, "median_speed_km_per_s": 1.9, "median_lifetime_ps": 6.2, "percent_of_heat_capacity_that_carries_half_the_heat": 3.2}, "frequency_below_which_heat_is_carried_cm-1": {"50%": 62, "90%": 127}, "percent_of_heat_by_frequency_cm-1": {"0 to 25": 29, "25 to 50": 14, "50 to 75": 14, "75 to 100": 20, "100 to 125": 12, "125 to 150": 3, "150 to 175": 0, "175 to 200": 3, "200 to 225": 4, "over 225": 2}, "percent_of_heat_by_branch": {"1": 15, "2": 12, "3": 16, "4": 9, "5": 21, "6": 19, "7 to 12": 8}, "modes_that_carry_the_most_heat": [{"branch": 3, "at": "q = (1/21, 0, 0)", "equivalent_wavevectors": 6, "frequency_cm-1": 16, "speed_km_per_s": 3.5, "lifetime_ps": 52, "percent_of_heat": 3.2}, {"branch": 3, "at": "q = (0, 0, 1/3)", "equivalent_wavevectors": 2, "frequency_cm-1": 18, "speed_km_per_s": 3.5, "lifetime_ps": 120, "percent_of_heat": 2.9}, {"branch": 1, "at": "q = (0, 1/21, 1/3)", "equivalent_wavevectors": 6, "frequency_cm-1": 13, "speed_km_per_s": 2.0, "lifetime_ps": 110, "percent_of_heat": 2.0}, {"branch": 3, "at": "q = (0, 1/21, 1/3)", "equivalent_wavevectors": 6, "frequency_cm-1": 22, "speed_km_per_s": 3.2, "lifetime_ps": 36, "percent_of_heat": 1.7}, {"branch": 2, "at": "q = (1/21, 0, 1/3)", "equivalent_wavevectors": 6, "frequency_cm-1": 13, "speed_km_per_s": 2.0, "lifetime_ps": 84, "percent_of_heat": 1.6}, {"branch": 2, "at": "q = (1/21, 0, 0)", "equivalent_wavevectors": 6, "frequency_cm-1": 10, "speed_km_per_s": 2.2, "lifetime_ps": 64, "percent_of_heat": 1.5}, {"branch": 2, "at": "q = (1/21, 1/21, 1/3)", "equivalent_wavevectors": 12, "frequency_cm-1": 18, "speed_km_per_s": 2.0, "lifetime_ps": 46, "percent_of_heat": 1.4}, {"branch": 1, "at": "q = (1/21, 1/21, 1/3)", "equivalent_wavevectors": 12, "frequency_cm-1": 17, "speed_km_per_s": 1.9, "lifetime_ps": 46, "percent_of_heat": 1.2}], "heat_capacity_weighted_anharmonic_linewidth_percent_of_frequency": 3.4, "cubic_forces_at_classical_thermal_displacements_percent_of_harmonic": 20, "four_phonon_percent_of_heat_carrying_phonons_scattering": 19, "tunnelling_percent_of_conductivity": 4}, "ground_state": {"method": "r²SCAN+rVV10", "program": "dft", "energy_above_hull_meV_per_atom": 0, "magnetic_order": "antiferromagnetic"}, "notes_on_the_results": {"notes": ["The forces are those of the antiferromagnetic state that was calculated, at 0 K. Its spins then have less symmetry than the crystal, so the fit averages the force constants over their domains, and misses the harmonic forces by 1.7%. Heat that the spins carry is left out, and so is their scattering of phonons. That scattering would lower the lattice's part, above all where the spins are disordered. In our test at 300 K, MnF₂, MnO and MnTe, and NiO and Fe₂O₃ with a U, came out at 0.7 to 1.4 times their measured conductivities, but Cr₂O₃ at 3.4 times.", "The conductivity would be 27% higher without four-phonon scattering, and unchanged in the relaxation-time approximation.", "Our own correction for the longest sound waves, which phono3py's mesh samples poorly, gives 7% of the conductivity.", "The grains' walls are taken to scatter every phonon. The conductivity in grains includes 0.09 W/(m K) of tunnelling, which was calculated again with the walls' scattering added to the modes' widths. The values by axis within one grain include tunnelling.", "Tunnelling isn't calculated again for the mean values without four-phonon scattering and with one isotope of each element, but is held at 0.09 W/(m K).", "By the fitted force constants, the lowest optical mode at Γ is 45 cm⁻¹, moving the atoms mostly perpendicular to c, with 52% of its kinetic energy on Tl and 38% on Gd; and the lowest mode of the waves that double the cell, at q = (0, 0, 3/2), is 32 cm⁻¹, moving the atoms mostly perpendicular to c, with 100% of its kinetic energy on Tl. Under 40 cm⁻¹ the fit can be off by tens of cm⁻¹, and can hide a weak instability. A mode can be low because its atoms are heavy, so these shares needn't show which atom is held most loosely.", "A separate calculation of its harmonic spectrum, by frozen waves, found no imaginary mode at its own wavevectors.", "The remaining notes are on the crystal's structure and ground state.", "In rougher runs, whose k-points may differ, another magnetic order lies only 0.3 meV per Gd above the one that is given, and has a gap in r²SCAN+rVV10 that is about 0.4 eV wider."]}, "run_times": {"this_property": ["Drawing of randomly displaced supercells: 1 s on 4 vCPUs (AMD EPYC).", "r²SCAN+rVV10 single point, 82 runs (spin-polarised): from 10 s (24 atoms, 2×2×2 k-mesh) to 57 s (40 atoms, 18 k-points) on 16 vCPUs (AMD EPYC), summing to 33 min.", "PBEsol single point (8 atoms, 48 k-points, spin-polarised): 7 s on 4 vCPUs (AMD EPYC).", "PBEsol relaxation (8 atoms, 48 k-points, spin-polarised, 6 steps): 13 s on 4 vCPUs (AMD EPYC).", "PBEsol relaxation (8 atoms, 200 k-points, spin-polarised, 4 steps): 14 s on 16 vCPUs (AMD EPYC).", "PBEsol single point with band energies (8 atoms, 200 k-points, bands at 98 k-points, spin-polarised): 15 s on 16 vCPUs (AMD EPYC).", "PBEsol single point with band energies (8 atoms, 200 k-points, bands at 43 k-points, spin-polarised): 20 s on 4 vCPUs (AMD EPYC).", "PBEsol DFPT permittivity and Born charges with their ground state (8 atoms, 135 k-points, 240-point k-mesh for the field's response in a reduced basis, 1,008-point k-mesh for the sum of the electric susceptibility, spin-polarised): 2.4 min on 16 vCPUs (AMD EPYC).", "phono3py and FourPhonon, phonon Boltzmann transport with three-phonon scattering and randomly sampled four-phonon processes, after a fit of force constants to given forces (4 atoms, 3,969 three-phonon q-points): 2.5 min on 16 vCPUs (Intel Xeon).", "Together these used 10 vCPU-hours."]}}